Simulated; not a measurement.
{"formula": "YBi2O4F", "space_group": "P4/mmm", "property": "Seebeck coefficient against doping and temperature", "of": {"carriers": "electrons"}, "method": {"name": "Boltzmann equation at a constant relaxation time, on HSE06's bands with spin–orbit coupling, as our own script fitted them to its levels and r²SCAN's", "program": "The DFT code and BoltzTraP2 26.3.1", "known_error": "In our only tests with gaps over 1 eV in r²SCAN, on three oxides and TiCoSb, whose gaps reach 2.2 eV, it fell short of all 14 measured coefficients, typically by a third. Our checks add no k-points between the lines that a note describes, so a value can occasionally be off by several times what they show, above all where many bands cross near an edge, as in a supercell."}, "notes": ["Each mass is that of one parabolic band with as many electrons and the same conductivity or Seebeck coefficient.", "The values without an axis are for grains of all orientations side by side.", "While one sign of carrier conducts, the coefficient depends on how the relaxation time changes with energy, and not on its length. The second set of values has scattering in proportion to the density of states, which in doped crystals missed measurements by more, nearly always falling short, and sometimes had the wrong sign.", "The highest power factor is sought among the dopings of 10¹⁷ to 10²¹ per cm³ that give the coefficient the carriers' own sign, and leave the Fermi level within 0.5 eV of the gap.", "Doping only moves the Fermi level in the static crystal's bands, which is crude at 10²¹ per cm³. Phonon drag and polarons are left out, and whether the crystal can be so doped or so heated isn't calculated.", "The remaining notes are on the crystal's structure and ground state.", "The gap in r²SCAN is typically 20 to 30% too narrow, by our tests.", "With spin–orbit coupling a gap in r²SCAN is usually too narrow, so it needn't be nearer the real one than the gap without."], "caution": "Some of these results are doubtful; see the notes after them.", "structure": {"cell": {"a": 3.803, "c": 8.534}, "sites": [["Y", "1a", 0, 0, 0], ["Bi", "2h", 0.5, 0.5, 0.2951], ["O", "4i", 0, 0.5, 0.163], ["F", "1b", 0, 0, 0.5]], "relaxed_in": "r²SCAN", "starting_structure": "a calculated one from the Open Quantum Materials Database"}, "values": {"net_doping_per_cm3": [1e+18, 1e+19, 1e+20, 1e+21], "seebeck_coefficient_microvolt_per_K": {"300 K": [-343, -160, -45, null], "600 K": [-434, -242, -87, null], "900 K": [-489, -294, -123, null]}, "seebeck_coefficient_with_scattering_by_density_of_states_microvolt_per_K": {"300 K": [-297, -121, -25, null], "600 K": [-384, -194, -52, null], "900 K": [-436, -242, -77, null]}, "seebeck_coefficient_by_axis_microvolt_per_K": {"a": {"300 K": [-344, -161, -46, null], "600 K": [-436, -243, -89, null], "900 K": [-492, -297, -127, null]}, "c": {"300 K": [-341, -158, -42, null], "600 K": [-429, -237, -80, null], "900 K": [-480, -285, -110, null]}}, "conductivity_over_relaxation_time_1e18_per_ohm_m_s": {"300 K": [0.089, 0.88, 8.0, null], "600 K": [0.086, 0.85, 7.9, null], "900 K": [0.083, 0.82, 7.7, null]}, "conductivity_over_relaxation_time_by_axis_1e18_per_ohm_m_s": {"a": {"300 K": [0.098, 0.97, 9.0, null], "600 K": [0.095, 0.94, 8.9, null], "900 K": [0.092, 0.91, 8.7, null]}, "c": {"300 K": [0.073, 0.72, 6.1, null], "600 K": [0.069, 0.68, 5.9, null], "900 K": [0.064, 0.63, 5.6, null]}}, "fermi_level_above_the_conduction_band_bottom_eV": {"300 K": [-0.04, 0.04, 0.24, null], "600 K": [-0.13, 0.0, 0.22, null], "900 K": [-0.25, -0.06, 0.21, null]}, "conductivity_mass_in_electron_masses": {"300 K": [0.31, 0.32, 0.35, null], "600 K": [0.33, 0.33, 0.36, null], "900 K": [0.34, 0.34, 0.37, null]}, "seebeck_mass_in_electron_masses": {"300 K": [0.31, 0.31, 0.33, null], "600 K": [0.32, 0.32, 0.33, null], "900 K": [0.32, 0.32, 0.33, null]}, "highest_power_factor_over_relaxation_time_1e10_W_per_m_K2_s": {"300 K": 2.3, "600 K": 6.4, "900 K": 12}, "doping_at_that_power_factor_per_cm3": {"300 K": 2e+19, "600 K": 4e+19, "900 K": 8e+19}, "seebeck_coefficient_at_that_power_factor_microvolt_per_K": {"300 K": -129, "600 K": -135, "900 K": -135}, "gap_of_these_bands_eV": 2.17}, "ground_state": {"method": "r²SCAN", "program": "dft", "energy_above_hull_meV_per_atom": 30, "magnetic_order": "none"}, "notes_on_the_results": {"notes": ["The bands are r²SCAN's, corrected by a fit to HSE06's own levels at 42 k-points. Near the edges the fit misses a point that is left out of it by about 3 meV, on average.", "The bands have a gap of 2.17 eV, against a gap of 1.58 eV in r²SCAN with spin–orbit coupling.", "Within 0.3 eV of their bottom, the conduction bands have minima at Γ (one valley).", "The sums count the calculated bands' states within 1.2 eV of the band edges, with BoltzTraP2's limit on the Fermi function's argument (fd._FD_XMAX) set to 60. For the second set, our script finds the mean squared velocity at each energy in bins of 0.005 meV, on up to eight randomly shifted k-meshes.", "BoltzTraP2 interpolated the bands from 831 k-points that symmetry leaves distinct, and misses further points near the edges by about 1 meV. The crystal's lattice planes lie up to 8.5 Å apart, so each k-point near a band edge was put on a line of 12 across the zone, at right angles to those planes. As a check, the sums were repeated with lines of half as many, and with a Fourier series that is smoother from one line to the next, each time with other random shifts. That changes the given tables of Seebeck coefficients and conductivities by 1% or less, with a coefficient's size taken as at least 86 μV/K and at most 500.", "A null Seebeck coefficient at one doping is where the Fermi level would lie over 0.5 eV beyond the gap, which wasn't calculated."]}, "run_times": {"this_property": ["r²SCAN+SOC single point with band energies, 3 runs (8 atoms, 72 k-points): from 9 s (bands at 40 k-points) to 18 s (bands at 133 k-points) on 16 vCPUs, summing to 36 s.", "r²SCAN+SOC single point with band energies, 3 runs (8 atoms, 72 k-points): from 22 s (bands at 8 k-points) to 25 s (bands at 18 k-points) on 4 vCPUs (Intel Xeon), summing to 70 s.", "Gaussian-process model of a hybrid's correction to the bands, 3 runs: 1 to 2 s each on 4 vCPUs (AMD EPYC), summing to 4 s.", "HSE06+SOC single point with band energies, 2 runs (8 atoms, 75 k-points, light settings): 47 s (bands at 12 k-points) and 49 s (bands at 18 k-points) on 16 vCPUs (Intel Xeon).", "r²SCAN+SOC single point with band energies, 3 runs (8 atoms, 72 k-points, bands at 185 k-points): 14 to 15 s each on 16 vCPUs (Intel Xeon), summing to 43 s.", "BoltzTraP2, band interpolation and Boltzmann transport, 3 runs (8 atoms, 6 bands): from 13 s (831 irreducible k-points) to 16 s (708 irreducible k-points) on 4 vCPUs (AMD EPYC), summing to 44 s.", "BoltzTraP2, band interpolation and search for valleys (8 atoms, 6 bands, 282 irreducible k-points): 3 s on 4 vCPUs (AMD EPYC).", "Together these used 55 vCPU-minutes."]}}